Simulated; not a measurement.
{"formula": "Ni2PdF6", "space_group": "P-31m", "property": "lattice thermal conductivity", "of": {"temperature_K": 300}, "method": {"name": "the phonons' Boltzmann equation with three-phonon, four-phonon and isotope scattering but none by spins, and wave-like tunnelling between branches, on forces from r²SCAN+U", "program": "The DFT code, phono3py 4.13 and FourPhonon 1.3, with our own scripts for the force constants", "known_error": "In our test of r²SCAN near 300 K on 44 crystals that are bonded in three dimensions, it lay typically 13% above single crystals' measured values and 50% above polycrystals', and one in ten was off by a factor of 2. None of those was a metal or a magnet, or held hydrogen."}, "notes": ["The crystal is taken as perfectly ordered, and any mixing of its elements on one kind of site, as in a solid solution, would usually lower the conductivity, and greatly if their masses differ widely.", "The conductivity is a mean over directions, for the perfect lattice as it is at 0 K, whether or not that survives to this temperature.", "The force constants were fitted to the forces in 100 randomly displaced supercells, with Born charges found by perturbation theory with PBEsol+U, on the crystal as relaxed in that, with a U of 6.2 eV on Ni and 3.5 eV on Pd.", "The forces are those of the ferrimagnetic state that was calculated, at 0 K. Heat that the spins carry is left out, and so is their scattering of phonons. That scattering would lower the lattice's part, above all where the spins are disordered. In our test at 300 K, MnF₂, MnO and MnTe, and NiO and Fe₂O₃ with a U, came out at 0.7 to 1.4 times their measured conductivities, but Cr₂O₃ at 3.4 times.", "The strongest bonds set the cubic forces' share, which says little of a loosely held atom.", "The carriers' medians are weighted by the heat that each mode carries, and that of the free path needn't be the product of the other two. These medians follow whichever modes still carry the heat, so more scattering can raise them.", "Branches are counted from the lowest at each wavevector.", "The phonons' mesh has 1,331 wavevectors, and a listed mode's share of the heat is that of all its equivalent wavevectors together. The modes nearest Γ also stand for the longer waves that the mesh misses, so their shares, and those of the lowest frequencies, depend on the mesh.", "Tunnelling between branches is in the conductivity, and is left out of the shares of the heat and of the medians.", "The heat capacity and the diffusivity too are the vibrations' alone.", "Wavevectors q are in the reciprocal axes of the conventional cell.", "The remaining notes are on the crystal's structure and ground state.", "r²SCAN+U can choose the wrong magnetic order, or give one to a crystal that really has none."], "caution": "The crystal's structure or ground state is in some doubt; see the notes after the results.", "structure": {"cell": {"a": 5.176, "c": 4.636}, "sites": [["Ni", "2c", "1/3", "2/3", 0], ["Pd", "1b", 0, 0, 0.5], ["F", "6k", 0.3481, 0, 0.2317]], "relaxed_in": "r²SCAN+U (U = 2.4 eV on Ni)", "starting_structure": "a calculated one from the Alexandria database"}, "values": {"conductivity_W_per_m_K": 9.9, "conductivity_by_axis_W_per_m_K": {"a": 10, "b": 10, "c": 8.6}, "isotopically_pure_conductivity_W_per_m_K": 10, "conductivity_in_100_nm_grains_W_per_m_K": 6.4, "conductivity_by_axis_within_one_100_nm_grain_W_per_m_K": {"a": 6.8, "b": 6.8, "c": 5.7}, "frequency_below_which_heat_is_carried_in_100_nm_grains_cm-1": {"50%": 82, "90%": 178}, "percent_of_heat_by_the_lowest_three_branches_in_100_nm_grains": 70, "lattice_thermal_diffusivity_mm2_per_s": 3.4, "isochoric_heat_capacity_MJ_per_m3_K": 2.94, "heat_carriers": {"median_free_path_nm": 40, "median_speed_km_per_s": 2.5, "median_lifetime_ps": 14, "percent_of_heat_capacity_that_carries_half_the_heat": 1.4}, "frequency_below_which_heat_is_carried_cm-1": {"50%": 65, "90%": 157}, "percent_of_heat_by_frequency_cm-1": {"0 to 25": 12, "25 to 50": 23, "50 to 75": 25, "75 to 100": 14, "100 to 125": 9, "125 to 150": 6, "150 to 175": 4, "175 to 200": 2, "200 to 225": 1, "over 225": 4}, "percent_of_heat_by_branch": {"1": 32, "2": 25, "3": 23, "4": 4, "5": 3, "6": 3, "7 to 27": 10}, "modes_that_carry_the_most_heat": [{"branch": 3, "at": "q = (1/11, 0, 0)", "equivalent_wavevectors": 6, "frequency_cm-1": 38, "speed_km_per_s": 5.5, "lifetime_ps": 42, "percent_of_heat": 4.1}, {"branch": 1, "at": "q = (1/11, 0, 1/11)", "equivalent_wavevectors": 12, "frequency_cm-1": 20, "speed_km_per_s": 2.3, "lifetime_ps": 140, "percent_of_heat": 4.0}, {"branch": 1, "at": "q = (1/11, 0, 0)", "equivalent_wavevectors": 6, "frequency_cm-1": 17, "speed_km_per_s": 2.5, "lifetime_ps": 170, "percent_of_heat": 3.4}, {"branch": 2, "at": "q = (1/11, 0, 1/11)", "equivalent_wavevectors": 12, "frequency_cm-1": 27, "speed_km_per_s": 3.1, "lifetime_ps": 60, "percent_of_heat": 3.3}, {"branch": 3, "at": "q = (1/11, 0, 1/11)", "equivalent_wavevectors": 12, "frequency_cm-1": 52, "speed_km_per_s": 5.4, "lifetime_ps": 18, "percent_of_heat": 3.0}, {"branch": 2, "at": "q = (1/11, 0, 0)", "equivalent_wavevectors": 6, "frequency_cm-1": 22, "speed_km_per_s": 3.2, "lifetime_ps": 71, "percent_of_heat": 2.4}, {"branch": 3, "at": "q = (0, 0, 1/11)", "equivalent_wavevectors": 2, "frequency_cm-1": 29, "speed_km_per_s": 4.4, "lifetime_ps": 70, "percent_of_heat": 1.6}, {"branch": 1, "at": "q = (1/11, 0, 2/11)", "equivalent_wavevectors": 12, "frequency_cm-1": 34, "speed_km_per_s": 3.0, "lifetime_ps": 40, "percent_of_heat": 1.6}], "heat_capacity_weighted_anharmonic_linewidth_percent_of_frequency": 1.4, "cubic_forces_at_classical_thermal_displacements_percent_of_harmonic": 21, "four_phonon_percent_of_heat_carrying_phonons_scattering": 7, "tunnelling_percent_of_conductivity": 2}, "ground_state": {"method": "r²SCAN+U", "program": "dft", "energy_above_hull_meV_per_atom": 14, "magnetic_order": "ferrimagnetic"}, "notes_on_the_results": {"notes": ["The conductivity would be 7% higher without four-phonon scattering, and unchanged in the relaxation-time approximation.", "Our own correction for the longest sound waves, which phono3py's mesh samples poorly, gives 10% of the conductivity.", "The grains' walls are taken to scatter every phonon. The conductivity in grains includes 0.21 W/(m K) of tunnelling, which was calculated again with the walls' scattering added to the modes' widths. The values by axis within one grain include tunnelling.", "By the fitted force constants, the lowest optical mode at Γ is 144 cm⁻¹, with 61% of its kinetic energy on F and 37% on Pd; and the lowest mode of the waves that double the cell, at M, is 77 cm⁻¹, with 61% of its kinetic energy on F and 39% on Ni. A mode can be low because its atoms are heavy, so these shares needn't show which atom is held most loosely.", "A separate calculation of its harmonic spectrum, by frozen waves, found no imaginary mode at its own wavevectors.", "The remaining notes are on the crystal's structure and ground state.", "The crystal has moments on Pd, which has no U, and in our tests on such compounds the gap in r²SCAN+U was typically a third of HSE06's."]}, "run_times": {"this_property": ["Drawing of randomly displaced supercells: 2 s on 4 vCPUs (AMD EPYC).", "r²SCAN+U single point, 70 runs (spin-polarised): from 10 s (36 atoms, 12 k-points) to 26 s (45 atoms, 16 k-points) on 16 vCPUs (AMD EPYC), summing to 18 min.", "r²SCAN+U single point, 34 runs (spin-polarised): from 18 s (27 atoms, 2×2×2 k-mesh) to 49 s (36 atoms, 2×2×2 k-mesh) on 4 vCPUs (AMD EPYC), summing to 17 min.", "PBEsol+U single point, 2 runs (9 atoms, spin-polarised): 6 s (96 k-points) and 11 s (392 k-points) on 4 vCPUs (AMD EPYC).", "PBEsol+U relaxation (9 atoms, 96 k-points, spin-polarised, 5 steps): 11 s on 4 vCPUs (AMD EPYC).", "PBEsol+U single point with band energies, 3 runs (9 atoms, 392 k-points, spin-polarised): from 12 s (bands at 20 k-points) to 19 s (bands at 42 k-points) on 4 vCPUs (AMD EPYC), summing to 46 s.", "PBEsol+U DFPT permittivity and Born charges with their ground state (9 atoms, 150 k-points, further k-points of its own for the field's response, spin-polarised): 16 s on 16 vCPUs (AMD EPYC).", "phono3py and FourPhonon, phonon Boltzmann transport with three-phonon scattering and randomly sampled four-phonon processes, after a fit of force constants to given forces (9 atoms, 1,331 three-phonon q-points): 4.2 min on 16 vCPUs (AMD EPYC).", "Together these used 7.1 vCPU-hours."]}}